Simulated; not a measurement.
{"material": "amorphous SiO₂/largely crystalline HfO₂ with an oxide layer of 75% Pa and 25% Ga", "family": "dipole layers between amorphous silica and largely crystalline hafnia", "design": {"dopant": "Pa", "codopant": "Ga", "share": 25}, "added_cations_1e14_per_cm2": {"Ga": 1.81, "Pa": 5.44}, "method": "Learned potentials made this structure. NEP89 quenched the two films, and PET-MAD relaxed them, and then, with every mass set to 25 u, melted the middle of the stack at 5000 K, held it at 3200 K for 4.5 ps, cooled it to 1400 K in 9 ps and then to 100 K, and relaxed it. r²SCAN at 500 eV (PAW, Γ point, dipole correction) then relaxed it for up to 12 steps, towards 0.12 eV/Å. Atoms tagged 0 stayed where the potentials put them, and those tagged 2 moved as one body. The undoped stacks' and crystalline oxides' values were calculated beforehand in the DFT code, with the same PAW files. A threshold shift is the vacuum step of a blank, which is the same stack with a layer of HfO₂, less this stack's.", "check_against_measurements": "This method missed its check: for six elements, differences between mean shifts were 0.32 V off, where 0.25 was allowed and predicting no change gives 0.44. That supports a large change's direction, and not its size. The other quantities are unchecked. No measured shift was compared for Ga. No measured shift was compared for Pa.", "limits": "There is no silicon channel, gate metal or fixed charge, and the layer was put at the interface by hand. The potentials have no explicit long-range electrostatics. PET-MAD's energies favour large dipoles more than r²SCAN's do, so it probably exaggerates differences between layers. The slab's free faces can set its gap. The melt's height is fixed by an assumed volume for each oxide, which the added thickness mostly repeats.", "note": "This is one small glass. Its step scatters from glass to glass by 0.6 to 1.2 V, depending on the layer, so only the mean of many is a prediction. A state's shares are as the DFT code divides it among the atoms, and another division would give other shares.", "zero_of_the_shifts": "The blank only adds HfO₂ to HfO₂, which should shift nothing, yet its vacuum step lies 0.26 ± 0.05 V from that of the stack with no layer, for an unknown cause. So the zero of these shifts is unsure by about that much, and those from the blank were mostly more negative than the measured ones. This layer's mean shift is negative from the blank and positive from the stack with no layer, so the calculation doesn't show which way it moves a threshold.", "threshold_shift_of_all_cells_V": {"mean": -0.136, "standard_error": 0.065, "cells": 128, "mean_from_the_stack_with_no_layer": 0.129}, "r2SCAN": {"vacuum_step_hafnia_less_silica_eV": -1.93, "slab_gap_eV": 3.345, "highest_filled_state_shares": {"Si": 0.01, "O": 0.88, "Hf": 0.02, "Pa": 0.09, "Ga": 0.0}, "lowest_empty_state_shares": {"Si": 0.0, "O": 0.13, "Hf": 0.01, "Pa": 0.86, "Ga": 0.0}, "threshold_shift_V": 0.387, "largest_force_left_eV_per_angstrom": 0.135, "dopants": {"Ga": {"effective_coordination_number": 3.48, "oxygen_bond_angstrom": 1.803, "share_of_its_oxygens_on_Si": 0.5, "share_of_its_oxygens_on_Hf": 0.17}, "Pa": {"effective_coordination_number": 5.66, "oxygen_bond_angstrom": 2.186, "share_of_its_oxygens_on_Si": 0.44, "share_of_its_oxygens_on_Hf": 0.41}}, "Si_O_Si_bridges": 41, "oxygens_on_one_Si": 14, "O_O_bonds": 0}, "structure_from_the_learned_potentials": {"cell_angstrom": [10.5, 10.5, 29.0], "elements": "Si O Si Si Si O O O O Si O O Si O O O O O Si O O Si O O Si Si O Si O Si O O O O Si O O Si O Si O O O Si Si O Si Si Si O Si O O O Si O O O O O O O O Si O O O O O Si O O Hf O Hf O O O O O O Hf O O O Hf Hf O Hf O O Hf Hf Hf O O Hf O Hf O O Hf Hf Hf O Hf O O O Hf O O Hf Hf Hf O O O O O O Hf O O Hf O O O O O O O O O O Hf O O Hf Hf O O O O O O O O O O O Pa Pa O O Pa Ga O O Pa Pa O Pa O O O Ga O O O", "tags": "00001001110001000001110011011001110110111000011011000011100110111100100022121212221221212222211121112112212222112212212112211122222111111211111111111111111111111111111111", "positions_angstrom": [[8.664, 9.329, 6.03], [10.185, 8.838, 5.969], [7.684, 6.596, 5.883], [7.259, 2.282, 8.309], [6.01, 5.021, 11.901], [2.057, 10.131, 5.951], [5.978, 1.662, 7.516], [0.439, 4.935, 9.69], [4.018, 0.195, 12.247], [2.791, 2.38, 8.908], [9.453, 3.037, 5.036], [3.985, 9.291, 7.426], [4.941, 5.082, 6.056], [9.413, 10.217, 10.345], [10.035, 4.465, 7.286], [1.264, 8.725, 8.015], [8.048, 9.364, 7.55], [1.68, 3.224, 8.083], [7.469, 8.053, 8.35], [1.066, 1.392, 16.034], [3.223, 7.617, 9.222], [8.929, 9.121, 13.738], [6.226, 5.941, 5.54], [8.746, 0.332, 5.42], [5.308, 4.373, 8.995], [1.736, 8.342, 9.492], [8.416, 2.32, 7.194], [8.171, 0.646, 10.859], [4.146, 3.239, 9.145], [5.539, 1.998, 5.97], [4.389, 0.881, 5.699], [7.413, 5.85, 12.127], [8.133, 8.008, 9.839], [7.561, 1.347, 9.551], [3.386, 0.126, 6.741], [2.197, 2.038, 10.404], [1.118, 3.913, 12.025], [2.026, 5.938, 5.904], [3.662, 3.806, 17.997], [3.637, 9.585, 11.149], [6.796, 3.75, 8.776], [6.88, 1.986, 5.047], [7.811, 8.13, 5.282], [4.512, 8.522, 8.728], [0.859, 4.606, 8.2], [8.671, 1.811, 11.858], [2.146, 2.615, 11.921], [1.22, 8.806, 6.394], [0.843, 5.32, 11.201], [5.454, 5.23, 10.358], [9.922, 4.499, 5.657], [8.8, 5.603, 5.261], [1.813, 5.718, 7.505], [5.887, 7.891, 8.209], [8.825, 5.674, 12.893], [9.409, 2.332, 15.21], [2.15, 9.557, 10.517], [4.932, 5.23, 7.66], [3.539, 5.602, 5.438], [2.19, 6.157, 11.209], [9.338, 8.555, 12.275], [0.9, 5.006, 5.14], [4.746, 9.592, 9.933], [9.437, 8.622, 10.65], [4.908, 5.655, 12.882], [10.069, 8.929, 14.927], [4.967, 3.49, 5.746], [1.839, 7.519, 5.651], [0.3, 7.88, 10.137], [8.409, 1.913, 5.623], [7.998, 6.759, 7.498], [3.024, 1.074, 7.984], [6.29, 5.139, 22.438], [7.402, 3.389, 22.147], [10.027, 0.03, 19.749], [10.123, 10.387, 21.95], [2.983, 10.318, 18.226], [7.732, 1.64, 23.961], [2.405, 6.698, 14.052], [4.923, 1.636, 23.913], [10.122, 3.382, 21.946], [3.626, 10.386, 23.536], [8.39, 5.544, 16.932], [2.153, 10.386, 22.144], [7.403, 10.391, 22.148], [1.896, 8.628, 18.388], [1.038, 1.636, 22.427], [6.068, 5.206, 20.302], [1.04, 8.636, 22.429], [2.481, 8.637, 23.959], [2.481, 1.639, 23.952], [8.878, 3.386, 23.534], [1.04, 5.135, 22.428], [10.302, 3.316, 19.814], [8.945, 4.834, 19.633], [7.06, 10.231, 11.642], [6.291, 8.64, 22.436], [5.796, 10.339, 18.261], [7.072, 8.655, 18.406], [4.447, 8.873, 14.763], [4.874, 10.389, 21.953], [4.592, 6.973, 19.833], [2.244, 5.163, 18.625], [8.877, 10.389, 23.536], [7.734, 5.138, 23.964], [9.771, 0.351, 15.949], [10.175, 1.637, 23.906], [4.924, 5.138, 23.912], [2.152, 6.886, 22.146], [6.287, 1.64, 22.437], [3.554, 5.127, 20.126], [6.464, 3.384, 18.404], [3.626, 6.886, 23.538], [3.624, 3.386, 23.536], [7.28, 5.331, 18.555], [10.12, 6.885, 21.946], [4.924, 8.636, 23.909], [0.427, 5.088, 15.673], [2.481, 5.136, 23.958], [6.185, 3.254, 14.943], [6.049, 1.606, 20.309], [8.88, 6.887, 23.537], [7.734, 8.643, 23.963], [8.992, 1.928, 19.3], [4.846, 3.437, 19.769], [8.405, 8.345, 16.941], [4.873, 6.887, 21.953], [10.176, 5.135, 23.902], [4.873, 3.387, 21.954], [2.153, 3.388, 22.141], [10.176, 8.632, 23.905], [5.916, 8.622, 20.274], [3.638, 1.791, 19.607], [3.363, 8.655, 20.029], [0.908, 5.141, 20.296], [4.475, 10.389, 19.803], [0.54, 6.722, 18.2], [7.402, 6.89, 22.153], [9.965, 6.694, 19.893], [7.207, 1.396, 18.512], [0.514, 8.621, 20.148], [5.907, 6.895, 18.225], [8.106, 0.772, 16.876], [1.757, 8.362, 16.416], [0.222, 10.112, 17.939], [1.526, 1.824, 13.216], [4.134, 1.369, 16.154], [6.353, 3.468, 12.255], [4.044, 8.214, 11.976], [8.18, 7.213, 19.374], [7.418, 8.612, 14.084], [9.754, 6.921, 16.138], [4.337, 2.403, 14.326], [8.979, 6.606, 14.192], [8.86, 0.239, 14.019], [0.671, 3.376, 14.596], [2.913, 7.998, 15.125], [3.145, 6.912, 18.275], [5.988, 0.932, 13.955], [2.599, 1.878, 17.471], [7.7, 2.409, 13.648], [10.052, 5.963, 11.89], [5.713, 9.437, 13.182], [0.812, 1.57, 20.317], [2.687, 3.423, 15.368], [3.597, 3.102, 12.439], [3.371, 6.539, 12.528], [1.025, 3.473, 18.214], [8.142, 10.068, 19.405], [9.068, 4.161, 13.447]]}, "structure_after_r2SCAN": {"cell_angstrom": [10.5, 10.5, 29.0], "elements": "Si O Si Si Si O O O O Si O O Si O O O O O Si O O Si O O Si Si O Si O Si O O O O Si O O Si O Si O O O Si Si O Si Si Si O Si O O O Si O O O O O O O O Si O O O O O Si O O Hf O Hf O O O O O O Hf O O O Hf Hf O Hf O O Hf Hf Hf O O Hf O Hf O O Hf Hf Hf O Hf O O O Hf O O Hf Hf Hf O O O O O O Hf O O Hf O O O O O O O O O O Hf O O Hf Hf O O O O O O O O O O O Pa Pa O O Pa Ga O O Pa Pa O Pa O O O Ga O O O", "tags": "00001001110001000001110011011001110110111000011011000011100110111100100022121212221221212222211121112112212222112212212112211122222111111211111111111111111111111111111111", "positions_angstrom": [[8.664, 9.329, 6.03], [10.185, 8.838, 5.969], [7.684, 6.596, 5.883], [7.259, 2.282, 8.309], [6.069, 4.912, 11.868], [2.057, 10.131, 5.951], [5.978, 1.662, 7.516], [0.527, 4.94, 9.718], [4.021, 0.139, 12.213], [2.787, 2.377, 8.904], [9.453, 3.037, 5.036], [3.985, 9.291, 7.426], [4.941, 5.082, 6.056], [9.419, 10.211, 10.339], [10.035, 4.465, 7.286], [1.264, 8.725, 8.015], [8.048, 9.364, 7.55], [1.68, 3.224, 8.083], [7.469, 8.053, 8.35], [1.154, 1.377, 15.949], [3.236, 7.594, 9.202], [8.873, 9.089, 13.682], [6.226, 5.941, 5.54], [8.746, 0.332, 5.42], [5.3, 4.362, 8.982], [1.74, 8.303, 9.487], [8.416, 2.32, 7.194], [8.242, 0.719, 10.84], [4.142, 3.236, 9.15], [5.539, 1.998, 5.97], [4.389, 0.881, 5.699], [7.463, 5.732, 12.08], [8.108, 8.012, 9.844], [7.562, 1.322, 9.527], [3.386, 0.126, 6.741], [2.22, 2.028, 10.408], [1.328, 3.986, 12.068], [2.026, 5.938, 5.904], [3.774, 3.812, 17.911], [3.704, 9.472, 11.162], [6.795, 3.745, 8.796], [6.88, 1.986, 5.047], [7.811, 8.13, 5.282], [4.512, 8.522, 8.728], [0.859, 4.606, 8.2], [8.853, 1.934, 11.717], [2.137, 2.519, 11.947], [1.22, 8.806, 6.394], [0.939, 5.344, 11.22], [5.444, 5.193, 10.379], [9.922, 4.499, 5.657], [8.8, 5.603, 5.261], [1.813, 5.718, 7.505], [5.887, 7.891, 8.209], [8.878, 5.615, 12.874], [9.483, 2.275, 15.156], [2.195, 9.431, 10.597], [4.932, 5.23, 7.66], [3.539, 5.602, 5.438], [2.235, 6.273, 11.253], [9.305, 8.521, 12.236], [0.9, 5.006, 5.14], [4.774, 9.567, 9.934], [9.429, 8.614, 10.618], [4.904, 5.371, 12.93], [10.035, 8.888, 14.842], [4.967, 3.49, 5.746], [1.839, 7.519, 5.651], [0.281, 7.862, 10.105], [8.409, 1.913, 5.623], [7.998, 6.759, 7.498], [3.024, 1.074, 7.984], [6.333, 5.07, 22.339], [7.444, 3.32, 22.048], [10.078, -0.02, 19.67], [10.166, 10.317, 21.851], [3.089, 10.254, 18.047], [7.775, 1.571, 23.862], [2.65, 6.651, 14.114], [4.966, 1.567, 23.814], [10.165, 3.313, 21.847], [3.668, 10.317, 23.438], [8.456, 5.535, 16.863], [2.196, 10.316, 22.046], [7.446, 10.322, 22.049], [1.957, 8.597, 18.312], [1.081, 1.567, 22.328], [6.12, 5.144, 20.202], [1.083, 8.567, 22.33], [2.524, 8.568, 23.86], [2.524, 1.57, 23.854], [8.921, 3.317, 23.436], [1.083, 5.066, 22.329], [10.395, 3.244, 19.705], [9.027, 4.759, 19.529], [7.12, 10.51, 11.808], [6.334, 8.571, 22.337], [5.882, 10.266, 18.15], [7.156, 8.584, 18.332], [4.413, 9.053, 14.853], [4.917, 10.32, 21.855], [4.657, 6.919, 19.731], [2.314, 5.122, 18.533], [8.92, 10.319, 23.438], [7.777, 5.068, 23.865], [9.878, 0.289, 15.906], [10.218, 1.568, 23.807], [4.967, 5.069, 23.813], [2.195, 6.817, 22.047], [6.33, 1.57, 22.338], [3.606, 5.09, 20.044], [6.554, 3.325, 18.322], [3.669, 6.816, 23.439], [3.666, 3.317, 23.438], [7.362, 5.267, 18.472], [10.164, 6.816, 21.847], [4.967, 8.567, 23.81], [0.452, 5.102, 15.557], [2.524, 5.067, 23.859], [6.597, 3.557, 14.932], [6.097, 1.537, 20.202], [8.923, 6.818, 23.438], [7.777, 8.574, 23.864], [9.068, 1.869, 19.196], [4.917, 3.393, 19.667], [8.516, 8.315, 16.895], [4.916, 6.818, 21.854], [10.219, 5.065, 23.804], [4.916, 3.317, 21.855], [2.196, 3.319, 22.042], [10.219, 8.562, 23.806], [5.968, 8.566, 20.177], [3.708, 1.739, 19.449], [3.416, 8.611, 19.922], [0.972, 5.072, 20.202], [4.549, 10.331, 19.681], [0.609, 6.65, 18.118], [7.445, 6.821, 22.054], [10.028, 6.62, 19.799], [7.28, 1.333, 18.422], [0.58, 8.567, 20.046], [5.977, 6.832, 18.133], [8.194, 0.722, 16.787], [1.69, 8.287, 16.334], [0.282, 10.085, 17.851], [1.247, 1.769, 13.081], [4.352, 1.738, 16.096], [6.359, 3.371, 12.291], [4.258, 8.17, 12.042], [8.236, 7.141, 19.323], [7.326, 8.67, 14.002], [9.84, 6.88, 16.073], [4.705, 3.159, 14.383], [8.927, 6.575, 14.16], [8.854, 0.22, 13.956], [0.736, 3.325, 14.547], [2.968, 8.048, 15.132], [3.212, 6.878, 18.16], [5.939, 1.28, 13.986], [2.77, 1.856, 17.318], [7.892, 2.289, 13.564], [10.119, 5.946, 11.904], [5.66, 9.75, 13.318], [0.873, 1.504, 20.233], [2.71, 3.514, 15.307], [3.581, 2.828, 12.628], [3.502, 6.533, 12.528], [1.152, 3.398, 18.125], [8.198, 10.022, 19.33], [9.176, 4.091, 13.392]]}, "run_times": ["melt and quench of 2 cells with the learned potential PET-MAD, 64 runs (170 atoms): 2,707 to 6,638 s each on 4 vCPUs (AMD EPYC, Intel Xeon).", "r²SCAN relaxation, 128 runs (170 atoms): 291 to 1,567 s each on 16 vCPUs (AMD EPYC, Intel Xeon).", "HSE06 single point, 4 runs (170 atoms): 476 to 1,054 s each on 16 vCPUs (AMD EPYC, Intel Xeon)."]}